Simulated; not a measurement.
{"formula": "MgTiO3", "space_group": "R-3", "property": "point defect", "of": {"defect": "Cl on O's site"}, "method": {"name": "r²SCAN supercell at one k-point, searched from several starting structures in PBEsol, relaxed in VASP, given its energies by single points in our DFT code, corrected for its size, and set against HSE06's band edges", "program": "VASP 6.6.1 for the supercells' structures, with our DFT code for their energies, our DFT code for the band edges and the permittivity, and pydefect 0.10.1 for the correction", "known_error": "Twenty donors' levels were 0.15 eV from measured ones on average, but the seven deeper than 0.1 eV were 0.4 off and the worst 1.4; formation energies were 0.5 eV off for Schottky and Frenkel pairs, nearly all in halides, and a like calculation of neutral oxygen vacancies was 0.8 eV off. All those tests but the oxygen vacancies' had VASP's energies for the supercells, and not our DFT code's. The cells weren't relaxed again in our DFT code, which would usually change the energies only slightly. A capture's relaxation and emission peak are more sensitive to that."}, "notes": ["Charges from +1 to −1 were calculated, in a supercell of 80 atoms whose images lie 10.1 Å apart. There, at one mean-value k-point, away from Γ, VASP relaxed eight defect structures with PBEsol, and then, with r²SCAN, the best at each charge that the defect held. A relaxation stops, often at its first step in the second functional, once it is predicted to gain under 4 meV more in the first or 8 meV in the second, and that gain is counted. One that runs out of steps may have up to 50 meV left. The size correction (after Kumagai and Oba) uses a static permittivity of 12 to 21 by axis.", "Only the nearest neighbours are listed, so longer bonds may be left out. In such a compound of Ti, HSE06's gap may be too wide as well as too narrow, and the levels' depths err with it. The edges' error also passes into the formation energies of charged states, and of those with a shallow or localised carrier.", "The remaining notes are on the crystal's structure and ground state.", "In a wide-gap oxide of Ti, V, Nb, Ta, Mo or W, the gap in r²SCAN is typically 0 to 15% below the measured edge of absorption, by our tests."], "caution": "Some of these results are doubtful; see the notes after them.", "structure": {"cell": {"a": 5.054, "c": 13.879}, "sites": [["Mg", "6c", 0, 0, 0.1454], ["Ti", "6c", 0, 0, 0.356], ["O", "18f", 0.0177, 0.3717, 0.92]], "relaxed_in": "r²SCAN", "starting_structure": "a measured one from the Crystallography Open Database"}, "values": {"host_band_gap_eV": 5.31, "stable_charges": [1, 0], "further_charges_may_be_stable": true, "transition_levels": [{"charges": "+1/0", "above_valence_band_eV": 4.09, "below_conduction_band_eV": 1.21, "kind": "electron localised at the defect"}], "formation_energy_with_fermi_level_at_valence_band_top_eV": {"+1": -1.98, "0": 2.12}, "formation_energy_with_fermi_level_in_mid_gap_eV": 0.68, "growth_for_these_energies": {"favours_the_defect": "most", "chemical_potentials_from_elements_at_0_K_eV": {"Cl": -2.55, "O": -4.6}, "in_equilibrium_with": ["solid MgCl₂ from the Materials Project", "solid TiO from the Materials Project"]}, "unpaired_electrons": {"+1": 0, "0": 1}, "capture_of_a_carrier": {"charge_before": 0, "captures": "hole", "zero_phonon_line_eV": 4.09, "relaxation_energy_eV": 1.0, "mean_phonon_energy_meV": 70, "huang_rhys_factor": 14.2, "classical_barrier_to_nonradiative_capture_eV": 2.4, "emission_peak_if_radiative_eV": 3.1, "emission_width_at_300_K_eV": 0.67}}, "ground_state": {"method": "r²SCAN", "program": "our DFT code", "energy_above_hull_meV_per_atom": 0, "magnetic_order": "none"}, "notes_on_the_results": {"notes": ["Aligned by the mean electrostatic potential, HSE06's valence-band top lies 0.72 eV below r²SCAN's, and its conduction-band bottom 0.56 eV above r²SCAN's, whose gap is 4.03 eV with the supercell's settings. Unless it is said below, a deep level stays put while those edges move, so its depth changes by that edge's shift.", "The formation energies and levels are from single points in our DFT code with r²SCAN, at the same k-point, on the structures that VASP relaxed: the perfect cell's and the defect's at charges of +1, 0 and −1, and also as the trapped electron distorts it. The elements' energies are our DFT code's too, as the chemical potentials are. The structures, the spins, the orbitals that decide which states count and the relaxation that follows a capture are VASP's. So are r²SCAN's own gap and band edges above, and the energy by which the perfect crystal traps a carrier, which therefore compares only roughly with the energies here.", "At the level (+1/0) the electron is localised on a pair of Ti that were 2.84 Å apart. Its energy is taken from the orbital that it fills, in the distorted cell with that orbital empty, since r²SCAN would spread it out, and moves with the conduction-band bottom from r²SCAN to HSE06. It isn't known whether the defect can turn negative, since no starting structure put a second electron into the first one's distortion.", "At a charge of +1, it has 2 Mg at 2.25 to 2.38 Å and 2 Ti at 2.32 to 2.43 Å, where O had 2 Ti at 1.86 to 2.10 Å and 2 Mg at 2.05 to 2.15 Å. At a charge of 0 the defect has the localised electron. It is shared by two Ti, which close from 2.84 to 2.67 Å and hold 46% and 37% of its orbital.", "At a charge of 0 the defect can capture a hole from the valence-band top, which frees 4.09 eV. The atoms then move, by 1.6 amu^½ Å in mass-weighted distance, and give 1.00 eV to phonons, so the emission peaks at 3.10 eV. Of that relaxation, 0.36 eV is the correction for the cell's size, mostly for the ions' polarisation beyond it. The motion and its forces are only those within the cell. By the forces that set off that motion, the phonons' mean energy is 70 meV, and so the Huang–Rhys factor is 14. That makes the band 0.62 eV wide at half its height in the cold, and 0.67 eV at 300 K. The two states' parabolas cross 2.4 eV up, which is the classical barrier to capture without light. Any error in HSE06's gap passes into these energies. Stiff modes rule the phonons' mean energy, so the Huang–Rhys factor is a lower bound. The hole is taken from its band's edge, though by this method it first traps itself in this crystal, by 0.70 eV, which would lower the zero-phonon line by as much. In our tests in GaN, this method's emission peaks were 0.15 to 0.9 eV too low.", "By this method an electron also traps itself in the perfect crystal, by 0.71 eV, so no more than the rest of its depth binds it to the defect.", "Cl₂ and O₂ are taken as no richer than at 1000 K and 1 bar, and all else is at 0 K. With the Fermi level less than 1.98 eV above the valence-band top its energy is below zero, so it would form until it had pushed the Fermi level back."]}, "run_times": {"this_property": ["Our DFT code, r²SCAN single point, 6 runs: from 4 s (10 atoms, 98 k-points) to 71 s (80 atoms, 1 k-point, spin-polarised) on 4 vCPUs, summing to 4.3 min.", "Our DFT code, HSE06 single point with band energies (10 atoms, 4×4×4 k-mesh, bands at 4 k-points): 26 s on 16 vCPUs (AMD EPYC).", "Our DFT code, r²SCAN single point with band energies, 2 runs (10 atoms, 6×6×6 k-mesh): 7 s (bands at 4 k-points) and 15 s (bands at 18 k-points) on 4 vCPUs.", "Our DFT code, r²SCAN DFPT Γ-point phonons, permittivity and Born charges with their ground state (10 atoms, 98 k-points, 98-point k-mesh for the density and further k-points of its own for the field's response): 7 s on 16 vCPUs (AMD EPYC).", "pydefect, finite-size charge corrections, 13 runs: 2 to 4 s each on 4 vCPUs, summing to 33 s.", "Its runs, timed or not, include those on the perfect crystal, and any on an element, but not those behind its hull of competing phases."]}}